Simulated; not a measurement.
{"formula": "WNi2Ir2", "space_group": "C2/m", "property": "orbital make-up of the electronic states", "method": {"name": "r²SCAN, with Löwdin's projections of the states", "program": "our DFT code", "known_error": "In our tests on 61 crystals, our DFT code and VASP agreed within 0.05 eV on a centre and 1 point on a share nine times in ten, but another choice of orbitals often changes a share by 10 to 60% of itself, and typically moves a centre by 0.1 eV, or by 0.3 for an early metal's d and 0.7 for a metal's p."}, "notes": ["Our DFT code projects the states on free atoms' orbitals, made orthogonal by Löwdin's method, and our own script averages over energy, so counts and shares are approximate.", "A shell's centre is the mean energy of the middle 80% of its filled states, over all its element's atoms, and its marks are the means around their 10% and 90% points. Its count includes its share of the bonds, so a formally empty shell has one too.", "Energies are from the Fermi level, and states are counted down to −12 eV, or −17 for W 5d. A shell may have gaps between its marks, so its centre is a mean and needn't be a level. Weight in a distant band can pull a mark far out, and the centre too.", "Densities of states are of both spins, and are converged to about 5%, except beside narrow peaks and in dips. Those at the Fermi level are averaged over about 0.1 eV, so beside a steep edge they take in its tail.", "The rest of the states lies in shells that aren't named, such as most elements' outer s, or in no orbital, as between the atoms. Most metals' empty p shells aren't projected on, so their neighbours' counts and shares take in part of that weight.", "These states are calculated without spin–orbit coupling, which would split Ir 5d and W 5d."], "caution": "The crystal's structure or ground state is in some doubt; see the notes after the results.", "values": {"filled_shells": {"W 5d": {"electrons_per_atom": 4.9, "centre_eV": -3.56, "lower_mark_eV": -6.2, "upper_mark_eV": -0.7}, "Ni 3d": {"electrons_per_atom": 8.8, "centre_eV": -2.05, "lower_mark_eV": -4.2, "upper_mark_eV": -0.6}, "Ir 5d": {"electrons_per_atom": 7.9, "centre_eV": -3.77, "lower_mark_eV": -6.1, "upper_mark_eV": -0.9}}, "states_at_the_fermi_level_per_eV_per_atom": 1.1, "mean_states_per_eV_per_atom_in_ranges_from_the_fermi_level": {"−1.5 to 0 eV": 1.34, "−0.3 to 0 eV": 1.26, "0 to 0.3 eV": 0.89, "0 to 1.5 eV": 0.58}, "shares_at_the_fermi_level_percent": {"Ni 3d": 44, "Ir 5d": 35, "W 5d": 13, "the rest": 8}, "states_at_the_fermi_level_per_eV_per_atom_of_its_element": {"W 5d": 0.7, "Ni 3d": 1.21, "Ir 5d": 0.97}}, "structure": {"cell": {"a": 8.346, "b": 3.714, "c": 5.875, "beta": 134.08}, "sites": [["W", "2a", 0, 0, 0], ["Ni", "4i", 0.2022, 0, 0.8109], ["Ir", "4i", 0.4031, 0, 0.6012]], "relaxed_in": "r²SCAN", "starting_structure": "a calculated one from the Alexandria database"}, "ground_state": {"method": "r²SCAN", "program": "our DFT code", "energy_above_hull_meV_per_atom": 105, "magnetic_order": "ferromagnetic", "kind_of_order_is_decided_in_this_method": false}, "notes_on_the_results": {"notes": ["Within 1.5 eV of the Fermi level the density of states, per eV and atom and averaged over about 0.1 eV, is highest (1.79) at −1.25 eV. Within 1.5 eV of the Fermi level it is lowest (0.36) at +1.05 eV.", "The remaining notes are on the crystal's structure and ground state.", "The magnetic order is undecided, since the lowest states are too close to rank with confidence. DFT often gives a metal weak moments that the real one lacks, so this one's may not be real.", "Spin–orbit coupling takes the ground state's largest spin moment from 0.29 to 0.20 μB."]}, "run_times": {"this_property": ["Our DFT code, r²SCAN single point with density of states (5 atoms, 11×11×11 k-mesh, 21×21×21 k-mesh for the density of states, spin-polarised): 99 s on 16 vCPUs (Intel Xeon)."]}}